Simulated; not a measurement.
{"step": "AlBrCl3* → AlBrCl2* + Cl*", "face": "γ-TiAl(110)", "about": "Part of a network of reactions for the thermal atomic layer deposition of TiAl on itself. The slab was cut from the crystal at rev-vdW-DF2's lattice (a = 2.808, c = 4.064 Å), and is 8.4 Å thick, with its lowest 57% of atoms held and Al outermost. Its indices are those of the usual four-atom cell, whose a is √2 times that one. In rev-vdW-DF2 it had the lowest surface energy, by only 1 to 3%, of 8 endings of 5 low-index faces that aren't polar, each in its smallest cell, at chemical potentials midway between those of the film's equilibria with its two neighbouring solids. In rev-vdW-DF2's tests of this slab with Cl, CO and an adatom, a finer k-mesh than the energies' moved an energy of adsorption by up to 0.02 eV (1.3%), a wider cell (where the site was the same) by 0.02 eV (1.4%), and more held layers by 0.09 eV (6.0%), where the percentages are of those energies' mean size. The film is taken to be this form of the crystal, though it may grow in another, or be amorphous. The clean slab has no moment in rev-vdW-DF2, but r²SCAN+rVV10 has a magnetic state that is 5 meV an atom lower, which isn't used.", "method": "Plane-wave PAW DFT in our DFT code. rev-vdW-DF2 made the structures and vibrations, from starts that learned potentials proposed, and r²SCAN+rVV10, optB88-vdW and RPBE are single points on those structures. optB88-vdW is close kin to rev-vdW-DF2, so their agreement shows little, and RPBE has no dispersion, so it binds large fragments too weakly. A star marks what is adsorbed. Each fragment is alone in its cell on a clean face, where a film that grows is crowded and rough. Energies are electronic, with no zero-point energy unless they say so. The slab is Al48Ti36, with its lowest 48 atoms held, in a cell of 1.37 nm² by 27.5 Å, with a dipole correction. Its k-mesh is 2×2 shifted for structures and 3×3 for energies, which are extrapolated from a Gaussian smearing of 0.2 eV. Each energy had a search for lower electronic states. rev-vdW-DF2's also tested for a magnet, and the other methods have spin only where it found one. Wavenumbers are with the slab held still, so by the reduced mass the stretch of a bond to one of its atoms is too low, by up to about half where that atom is much the lighter. Reactants and products are each at their lowest found, and apart, from runs that aren't among those timed here. Atoms count as bonded within 1.22 times the sum of their covalent radii plus 0.1 Å, and hollows of different stacking aren't told apart.", "search": "The learned potential PET-MAD began 18 scans and 40 guesses with the bonds half made, and refined the lowest, which it also tried at 24 other places. Another learned potential climbed from 32 copies of the lowest tops. DFT tried 2 of the lowest paths, and a lower one may exist. Moves between sites and conformers are taken to be faster than the step. One calculator jumped between all these structures, which is the likely cause of any warning on its trajectory's energy.", "known_errors": ["Against 15 barriers of small molecules on Ru, Rh, Ir and NiAl, derived from measurements (three are those of functionals that match molecular beams, one of them RPBE), the mean absolute error was 0.41 eV (46% of the mean size) in rev-vdW-DF2, 0.50 (55%) in r²SCAN+rVV10, 0.35 (39%) in optB88-vdW and 0.16 (18%) in RPBE. On average rev-vdW-DF2 put the 7 from the gas 0.56 eV (77%) too low, the 5 splittings on the surface 0.29 eV (31%) too low and the 3 recombinations 0.28 eV (22%) too high. In rev-vdW-DF2, 29 differences between them of over 0.2 eV (0.87 on average) were 58% off, and 86% had the right sign. So rev-vdW-DF2 missed our pass mark (0.2 eV and 25%, with differences under 50% off and 85% right in sign). RPBE met it. Trends between faces are barely tested. No measured case had a halogen, a precursor or a large ligand, or was on Mo or a silicide.", "In all 26 whole reactions that were checked against tabulated enthalpies (of metal halides, carbonyls and RuO₄), all four methods put the way from the gaseous precursor to the film too far uphill, by a mean 1.6 to 1.9 eV a molecule (47% to 57% of the mean size). Their spread doesn't show this error, and how it's shared among the steps is unknown.", "A random 162 steps were searched again on PET-MAD alone, about three times as hard and from another seed. In rev-vdW-DF2 its top was over 0.1 eV lower (about 14% of a typical barrier) in 24, and that much higher in 11. Only 10 of the lower ones were converged saddles that lead to the products, and those were at most 0.5 eV lower.", "As a test of the program alone, VASP made r²SCAN+rVV10 single points on the same structures for 1099 steps of smaller fragments without spin. Its barriers differed from our DFT code's by a mean 0.004 eV (0.6% of their mean size), and by at most 0.03."], "outcome": "The top is a saddle that was converged on DFT's forces, with a negative curvature along its mode. DFT relaxations from its two sides gave the structures before and after it. Those could stop at 0.05 eV/Å, so either may be a shelf and no true minimum. It's the highest point of a path of several stages, not all of which DFT followed. The reactants are still whole on both sides of this saddle, so it only changes how they're bound. ", "top_above_the_reactants_eV": {"r²SCAN+rVV10": 1.1, "optB88-vdW": 0.91, "RPBE": 0.82}, "reaction_energy_eV": {"rev-vdW-DF2": -0.27, "r²SCAN+rVV10": -0.27, "optB88-vdW": -0.28, "RPBE": -0.37, "range": "0.10 eV, 34% of their mean size (0.01 eV without RPBE)", "signs": "agree"}, "rates": {"about": "By transition-state theory, at kT/h over the highest in free energy of the top and the two sides, with no tunnelling, diffusion or count of equivalent paths. Where two fragments meet, a constant is per site, and is to be multiplied by both coverages. The adsorbate's atoms vibrate harmonically on a rigid slab, with imaginary modes and those under 50 cm⁻¹ raised to that, which understates the entropy of what is loosely bound.", "°C": [200, 300, 400], "forward": {"rev-vdW-DF2_zero_point_change_to_the_top_eV": 0.0, "rev-vdW-DF2_prefactor_over_the_top_at_300_°C_per_s": "1.1e+13", "log10_rate_constant_per_s": {"rev-vdW-DF2": [2.5, 4.3, 5.6], "r²SCAN+rVV10": [1.3, 3.4, 4.8], "optB88-vdW": [3.4, 5.1, 6.3], "RPBE": [4.3, 5.8, 6.9], "range": [3.0, 2.4, 2.1], "range_without_RPBE": [2.1, 1.7, 1.5]}}, "backward": {"rev-vdW-DF2_zero_point_change_to_the_top_eV": 0.0, "rev-vdW-DF2_prefactor_over_the_top_at_300_°C_per_s": "4.7e+12", "log10_rate_constant_per_s": {"rev-vdW-DF2": [-0.8, 1.5, 3.2], "r²SCAN+rVV10": [-1.9, 0.6, 2.4], "optB88-vdW": [0.0, 2.2, 3.8], "RPBE": [0.0, 2.2, 3.8], "range": [1.9, 1.6, 1.4], "range_without_RPBE": [1.9, 1.6, 1.4]}}}, "in_rev-vdW-DF2": {"apart": {"AlBrCl3*": "Al to 4 Al and 1 Ti; Br to 1 Al; Cl to 1 Al (×3)", "AlBrCl2*": "Al to 4 Al and 1 Ti; Cl to 1 Al (×2)", "Cl*": "Cl to 2 Al"}, "along_the_path": {"before": {"eV_against_the_top_on_the_structures_mesh": -0.75, "parting_Al1–Cl5_Å": 2.2, "bonded": "Br to 1 Al; Cl to 1 Al (×2)"}, "top": {"eV_against_the_top_on_the_structures_mesh": 0.0, "parting_Al1–Cl5_Å": 2.36, "bonded": "Al to 1 Al; Br to 1 Al; Cl to 1 Al (×2)"}, "after": {"eV_against_the_top_on_the_structures_mesh": -0.14, "parting_Al1–Cl5_Å": 2.62, "bonded": "Al to 1 Al; Br to 1 Al; Cl to 1 Al (×2)"}}, "at_the_top": {"bonds_to_the_slab_Å": {"Al1–Al(s)": [3.01], "Br2–Al(s)": [2.67], "Cl3–Al(s)": [2.42], "Cl5–Al(s)": [2.41]}, "own_bonds_Å": {"Al1–Br2": 2.41, "Al1–Cl3": 2.36, "Al1–Cl4": 2.13, "Al1–Cl5": 2.36}, "bader_charge_e": -1.16, "bader_charges_e": {"Al1": 2.13, "Br2": -0.8, "Cl3": -0.86, "Cl4": -0.78, "Cl5": -0.86}, "work_function_eV": {"clean": 4.29, "with_it": 5.17}, "largest_move_of_a_slab_atom_Å": 0.14, "wavenumbers_cm-1": "87i 32 34 43 50 82 96 103 128 174 209 224 300 304 476", "structure_Å": "Al1 0.00 0.00 2.75; Br2 -2.41 0.00 2.70; Cl3 0.68 2.24 2.47; Cl4 0.46 0.00 4.82; Cl5 0.68 -2.24 2.47; Al(s) 1.02 0.00 -0.09; Al(s) -3.03 0.00 0.10; Al(s) 0.98 2.80 0.14; Al(s) 0.98 -2.80 0.14"}}, "run_times": ["a search for a fragment's poses with the learned potential PET-MAD (89 atoms): 494 s on 16 vCPUs (AMD EPYC).", "a search for a step's saddles with the learned potential PET-MAD (89 atoms): 1,972 s on 16 vCPUs (AMD EPYC).", "rev-vdW-DF2 search for a saddle and its ends in our DFT code, with the learned potential PET-MAD choosing the steps, 3 runs (89 atoms): 348 to 3,167 s each on 16 vCPUs (AMD EPYC).", "rev-vdW-DF2 relaxation of a slab in our DFT code (84 atoms): 24 s on 16 vCPUs (AMD EPYC).", "rev-vdW-DF2 single point on a slab in our DFT code, with a search for lower electronic states, 3 runs (84 to 89 atoms): 22 to 460 s each on 16 vCPUs (AMD EPYC, Intel Xeon).", "r²SCAN+rVV10 single point on a slab in our DFT code, with a search for lower electronic states, 2 runs (84 to 89 atoms): 122 to 251 s each on 16 vCPUs (AMD EPYC).", "optB88-vdW single point on a slab in our DFT code, with a search for lower electronic states, 2 runs (84 to 89 atoms): 37 to 58 s each on 16 vCPUs (AMD EPYC).", "RPBE single point on a slab in our DFT code, with a search for lower electronic states, 2 runs (84 to 89 atoms): 27 to 44 s each on 16 vCPUs (AMD EPYC).", "searches for saddles and their ends with a learned potential, and not DFT (89 atoms): 6 s on one shared H100.", "rev-vdW-DF2 relaxation of a held top in our DFT code, with the learned potential PET-MAD choosing the steps (89 atoms): 112 s on 16 vCPUs (Intel Xeon).", "rev-vdW-DF2 force constants of an adsorbate by finite differences in our DFT code (89 atoms): 454 s on 16 vCPUs (AMD EPYC)."]}